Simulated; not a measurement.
{"property": "hyperfine couplings of a paramagnetic defect, as ESR and ENDOR would see them", "host": "bulk hexagonal BN", "formula": "BN", "defect": "Be on a site of B next to N on a site of B", "symbol": "Be_B–N_B", "charge": 0, "spin_S": "1/2", "method": "Every coupling is calculated by DFT, and not measured, in the plane-wave PAW program VASP 6.6.1 (a patched build), with the tensors as in Szász, Hornos, Marsman and Gali (Phys. Rev. B 88, 075202). Each is under its method's name: the screened hybrid HSE06; DD-PBE0, an unscreened hybrid with a share of 1/ε∞ = 0.262 of exact exchange (with ε∞ from r²SCAN in our DFT code); the meta-GGA r²SCAN; or the GGA PBEsol. With less exact exchange a trapped carrier tends to spread further. The cell has 168 sites, on the measured lattice (Wyckoff, Crystal Structures, volume 1, 1963), with the Γ point alone, a cutoff of 400 eV and the PAW files B, Be_sv and N. The starting structure and the spin came from an earlier search over sites, shapes and spins, in r²SCAN and HSE06 in our DFT code. HSE06 relaxed it at that spin, aiming at forces under 0.05 eV/Å. Each method was then made self-consistent at that one structure and spin, from HSE06's orbitals. The contact term includes VASP's perturbative term for the core's polarisation at B and N, which VASP finds with a GGA's potential in every method. The calculation is scalar-relativistic, with no spin–orbit coupling, and so has no g shift and no orbital term. It has no vibrations either. Nuclear spins, moments and abundances are from EasySpin's table, after Stone (IAEA INDC(NDS)-0658 and 0650).", "lab_check": "For nuclei other than transition-metal guests' own, the method passed its check against 73 measured couplings of 45 centres: HSE06's median error in a coupling's size was 7%, with 65 within 30%. DD-PBE0's was 7%, r²SCAN's 10% and PBEsol's 19%. HSE06's median error in 16 measured quadrupole couplings' sizes was 8%, and 58 of 71 centres had the point group of their source's model. Signs weren't checked, and many of the measured values were read from abstracts or from others' tables. Another 8 measured centres have no finished calculation.", "known_error": "In tests in HSE06 on a few centres, the largest coupling of the atom with the most spin changed by up to 7% in a cell twice as large (5 centres, in SiC, AlN, Si₃N₄ and HfO₂), by up to 3% with a higher cutoff and finer grids (9 centres), and by under 1% when relaxed further (10). In the first two of those tests, weaker couplings changed by up to 11% and 6%. All of those were at the Γ point. For five more centres in smaller cells of InGaZnO₄, In₂O₃ and ZnO, three of them at a mean-value point, the higher cutoff and finer grids changed none by over 4%. In narrower gaps the spin reaches further, and the errors are larger: for Se⁺ in Si, in PBEsol, 512 sites on a mesh changed the nearest Si's coupling by about 20%, and a weaker one by over a factor of two. Each PAW file was tested on a few small radicals or free ions, against all-electron X2C in PySCF in the same functional, with the coupling's operator by our own code. Each isotope below has VASP's error in a for the worst test with s-like spin, and for the worst with pure p or d spin, whose a comes from polarisation alone, where there was such a test. Those errors are percentages of the all-electron HSE06 value, and a positive one lies on the side away from zero. With p or d spin, much of r²SCAN's and PBEsol's difference from HSE06 in a is this error in the core's treatment, so b and the atoms' spins compare the functionals more fairly. The field gradients weren't tested in that way. Quadrupole couplings of B, Zn, Ga, Ge and In may be somewhat off. Searching 61 defects again, with three times the random moves, found a lower state at 7 of their 183 stable charges (4%).", "definitions": "Couplings are for H = S·A·I, with the state's whole spin S, and include the sign of the isotope's magnetic moment. The isotropic part a is the contact term. The axial part b is half of the dipolar principal value of largest size, so an axial tensor has a + 2b along its axis and a − b across it. At g = 2, 28.0 MHz splits a line by 1 mT. Vzz is the electric field gradient's principal value of largest size, and η is |Vxx − Vyy|/|Vzz|. In the methods other than HSE06, b and Vzz are from the principal values whose axes lie nearest to HSE06's. An atom's spin is the net spin, in electrons, of all the space that is nearer to it than to any other atom, so a vacancy's is shared among its neighbours. The parts by angular momentum are those within its PAW sphere, which misses much of a diffuse orbital and can take in some of a neighbour's. Places are in Å from the defect's middle. They and the axes are in the Cartesian frame of the primitive cell below. A small v is a vacancy.", "notes": ["The quadrupole coupling of Be may be somewhat too large, through its PAW file.", "In r²SCAN the a of Be is a little rough. "], "structure_in_HSE06": {"in_words": "One N lies on a 3-fold site of B, with 3 N at 1.34 to 1.40 Å. One Be lies on a 3-fold site of B, with 3 N at 1.53 to 1.59 Å. Those two atoms are 2.55 Å apart.", "atoms_as_element_x_y_z_spin": ["N 1.27 -0.02 0.00 0.45", "Be -1.27 0.02 0.00 0.01", "N 0.14 -0.72 0.00 0.17", "N 2.48 -0.70 0.00 0.07", "N 1.25 1.38 0.00 0.08", "N -1.28 1.55 0.00 0.02", "N -2.60 -0.76 0.00 0.00"]}, "spin_on_all_atoms_by_element": {"HSE06": {"B": 0.11, "Be": 0.01, "N": 0.88}, "DD-PBE0": {"B": 0.11, "Be": 0.01, "N": 0.88}, "r²SCAN": {"B": 0.12, "Be": 0.01, "N": 0.87}, "PBEsol": {"B": 0.16, "Be": 0.01, "N": 0.83}}, "isotopes": {"¹⁴N": {"I": "1", "γ/2π_MHz/T": 3.078, "Q_barn": 0.02044, "natural_abundance_percent": 99.632, "tests_on_radicals": {"with s-like spin": {"all_electron_a_in_HSE06_MHz": 127, "VASP's_error_percent": {"HSE06": 2, "r²SCAN": 13, "PBEsol": 5}}, "with pure p spin": {"all_electron_a_in_HSE06_MHz": 26.2, "VASP's_error_percent": {"HSE06": 6, "r²SCAN": 67, "PBEsol": 22}}, "VASP's_error_in_b_in_HSE06_percent": 3}}, "⁹Be": {"I": "3/2", "γ/2π_MHz/T": -5.983, "Q_barn": 0.0529, "natural_abundance_percent": 100.0, "tests_on_radicals": {"with s-like spin": {"all_electron_a_in_HSE06_MHz": -180, "VASP's_error_percent": {"HSE06": 0, "r²SCAN": -8, "PBEsol": 1}}, "VASP's_error_in_b_in_HSE06_percent": -4}}, "¹¹B": {"I": "3/2", "γ/2π_MHz/T": 13.663, "Q_barn": 0.04059, "natural_abundance_percent": 80.1, "tests_on_radicals": {"with s-like spin": {"all_electron_a_in_HSE06_MHz": 375, "VASP's_error_percent": {"HSE06": 1, "r²SCAN": 2, "PBEsol": 4}}, "with pure p spin": {"all_electron_a_in_HSE06_MHz": -22.0, "VASP's_error_percent": {"HSE06": 99, "r²SCAN": -81, "PBEsol": 5}}, "VASP's_error_in_b_in_HSE06_percent": 2}}}, "about_the_shells": "No symmetry was imposed on the runs. The approximate point group has those of the crystal's operations that keep the nearby atoms within 0.07 Å (0.2 Å in a flexible network, if its bonds match), and the main spins and their couplings within 15%, in HSE06 or on a mesh if one was run. Spins and tensors are averaged over it, since the supercell and its k-point often have less symmetry than the defect. Where they split like nuclei by more than that, the group found is too low. A shell is the nuclei of one element that lie about as far from the defect's middle and whose principal values match within about 5% of the largest, by symmetry or by chance. Its values are their mean, and its place, neighbours and axis are those of one of them. Only the defect's own atoms, those with the most spin and the most strongly coupled are given, and none that lies nearly as close to the defect's image in the next cell. The values are for one frozen structure, whose spin can be gathered on fewer atoms than ESR finds. A real centre that hops or tunnels between like distortions shows their average, and one on another of the host's sites may differ.", "approximate_point_group": "Cs", "shells": [{"nucleus": "¹⁴N", "count": 1, "role": "the defect's own and the one with the most spin in HSE06", "place_Å": "1.27 -0.02 0.00", "neighbours": "3 N at 1.34 to 1.40 Å", "spin_on_each_atom": {"HSE06": 0.452, "DD-PBE0": 0.456, "r²SCAN": 0.437, "PBEsol": 0.38}, "spin_in_its_sphere_in_HSE06": {"s": 0.019, "p": 0.363}, "isotropic_a_MHz": {"HSE06": 36.7, "DD-PBE0": 37.2, "r²SCAN": 43.8, "PBEsol": 17.6}, "core's_part_of_a_in_HSE06_MHz": -32.7, "axial_b_MHz": {"HSE06": 31.4, "DD-PBE0": 31.7, "r²SCAN": 31.0, "PBEsol": 26.4}, "principal_values_in_HSE06_MHz": [99.5, 5.34, 5.25], "axis_of_b_in_HSE06": "0.00 0.00 1.00", "quadrupole_coupling_eQVzz/h_MHz": {"HSE06": -5.76, "DD-PBE0": -5.75, "r²SCAN": -5.97, "PBEsol": -5.89}, "η_in_HSE06": 0.19}, {"nucleus": "⁹Be", "count": 1, "role": "the defect's own", "place_Å": "-1.27 0.02 0.00", "from_the_nearest_atom_with_the_most_spin_Å": 2.55, "neighbours": "3 N at 1.53 to 1.59 Å", "spin_on_each_atom": {"HSE06": 0.01, "DD-PBE0": 0.01, "r²SCAN": 0.01, "PBEsol": 0.011}, "spin_in_its_sphere_in_HSE06": {"s": -0.001, "p": 0.001}, "isotropic_a_MHz": {"HSE06": 1.09, "DD-PBE0": 1.11, "r²SCAN": 1.2, "PBEsol": 0.89}, "axial_b_MHz": {"HSE06": -0.5, "DD-PBE0": -0.51, "r²SCAN": -0.48, "PBEsol": -0.45}, "principal_values_in_HSE06_MHz": [1.69, 1.51, 0.09], "axis_of_b_in_HSE06": "0.93 -0.37 0.00", "quadrupole_coupling_eQVzz/h_MHz": {"HSE06": 2.32, "DD-PBE0": 2.33, "r²SCAN": 2.22, "PBEsol": 2.27}, "η_in_HSE06": 0.42}, {"nucleus": "¹⁴N", "count": 1, "place_Å": "0.14 -0.72 0.00", "from_the_nearest_atom_with_the_most_spin_Å": 1.34, "neighbours": "1 N at 1.34 Å, 1 B at 1.45 Å and 1 Be at 1.59 Å", "spin_on_each_atom": {"HSE06": 0.174, "DD-PBE0": 0.174, "r²SCAN": 0.167, "PBEsol": 0.165}, "spin_in_its_sphere_in_HSE06": {"s": 0.003, "p": 0.105}, "isotropic_a_MHz": {"HSE06": 2.83, "DD-PBE0": 2.87, "r²SCAN": 6.45, "PBEsol": -0.28}, "core's_part_of_a_in_HSE06_MHz": -8.91, "axial_b_MHz": {"HSE06": 10.0, "DD-PBE0": 10.0, "r²SCAN": 9.66, "PBEsol": 8.77}, "principal_values_in_HSE06_MHz": [22.9, -7.45, -6.92], "axis_of_b_in_HSE06": "0.00 0.00 1.00", "quadrupole_coupling_eQVzz/h_MHz": {"HSE06": 5.34, "DD-PBE0": 5.35, "r²SCAN": 5.4, "PBEsol": 5.04}, "η_in_HSE06": 0.43}, {"nucleus": "¹⁴N", "count": 1, "place_Å": "1.25 1.38 0.00", "from_the_nearest_atom_with_the_most_spin_Å": 1.4, "neighbours": "1 N at 1.40 Å and 2 B at 1.46 to 1.51 Å", "spin_on_each_atom": {"HSE06": 0.076, "DD-PBE0": 0.075, "r²SCAN": 0.077, "PBEsol": 0.08}, "spin_in_its_sphere_in_HSE06": {"p": 0.041}, "isotropic_a_MHz": {"HSE06": -0.41, "DD-PBE0": -0.41, "r²SCAN": 1.45, "PBEsol": -1.51}, "core's_part_of_a_in_HSE06_MHz": -3.8, "axial_b_MHz": {"HSE06": 4.91, "DD-PBE0": 4.91, "r²SCAN": 5.01, "PBEsol": 4.5}, "principal_values_in_HSE06_MHz": [9.4, -5.53, -5.12], "axis_of_b_in_HSE06": "0.00 0.00 1.00", "quadrupole_coupling_eQVzz/h_MHz": {"HSE06": 5.64, "DD-PBE0": 5.66, "r²SCAN": 5.63, "PBEsol": 5.27}, "η_in_HSE06": 0.27}, {"nucleus": "¹⁴N", "count": 1, "place_Å": "2.48 -0.70 0.00", "from_the_nearest_atom_with_the_most_spin_Å": 1.38, "neighbours": "1 N at 1.38 Å and 2 B at 1.46 to 1.48 Å", "spin_on_each_atom": {"HSE06": 0.073, "DD-PBE0": 0.073, "r²SCAN": 0.074, "PBEsol": 0.076}, "spin_in_its_sphere_in_HSE06": {"p": 0.039}, "isotropic_a_MHz": {"HSE06": -0.53, "DD-PBE0": -0.54, "r²SCAN": 1.31, "PBEsol": -1.58}, "core's_part_of_a_in_HSE06_MHz": -3.66, "axial_b_MHz": {"HSE06": 4.67, "DD-PBE0": 4.67, "r²SCAN": 4.71, "PBEsol": 4.25}, "principal_values_in_HSE06_MHz": [8.8, -5.32, -5.07], "axis_of_b_in_HSE06": "0.00 0.00 1.00", "quadrupole_coupling_eQVzz/h_MHz": {"HSE06": 5.21, "DD-PBE0": 5.22, "r²SCAN": 5.2, "PBEsol": 4.87}, "η_in_HSE06": 0.29}, {"nucleus": "¹¹B", "count": 1, "place_Å": "0.04 -2.16 0.00", "from_the_nearest_atom_with_the_most_spin_Å": 2.48, "neighbours": "3 N at 1.43 to 1.46 Å", "spin_on_each_atom": {"HSE06": 0.033, "DD-PBE0": 0.032, "r²SCAN": 0.034, "PBEsol": 0.04}, "spin_in_its_sphere_in_HSE06": {"p": 0.012}, "isotropic_a_MHz": {"HSE06": -3.94, "DD-PBE0": -3.9, "r²SCAN": -2.85, "PBEsol": -2.62}, "core's_part_of_a_in_HSE06_MHz": -2.16, "axial_b_MHz": {"HSE06": -1.67, "DD-PBE0": -1.66, "r²SCAN": -1.7, "PBEsol": -1.86}, "principal_values_in_HSE06_MHz": [-7.28, -2.94, -1.61], "axis_of_b_in_HSE06": "0.98 -0.18 0.00", "quadrupole_coupling_eQVzz/h_MHz": {"HSE06": 3.38, "DD-PBE0": 3.4, "r²SCAN": 3.38, "PBEsol": 3.05}, "η_in_HSE06": 0.23}, {"nucleus": "¹⁴N", "count": 1, "place_Å": "1.26 -2.91 0.00", "from_the_nearest_atom_with_the_most_spin_Å": 2.89, "neighbours": "3 B at 1.43 to 1.44 Å", "spin_on_each_atom": {"HSE06": 0.031, "DD-PBE0": 0.03, "r²SCAN": 0.032, "PBEsol": 0.035}, "spin_in_its_sphere_in_HSE06": {"s": 0.001, "p": 0.022}, "isotropic_a_MHz": {"HSE06": 1.16, "DD-PBE0": 1.17, "r²SCAN": 2.04, "PBEsol": 0.36}, "core's_part_of_a_in_HSE06_MHz": -1.77, "axial_b_MHz": {"HSE06": 1.7, "DD-PBE0": 1.68, "r²SCAN": 1.71, "PBEsol": 1.85}, "principal_values_in_HSE06_MHz": [4.55, -0.72, -0.35], "axis_of_b_in_HSE06": "0.00 0.00 1.00", "quadrupole_coupling_eQVzz/h_MHz": {"HSE06": -0.2, "DD-PBE0": -0.19, "r²SCAN": -0.24, "PBEsol": -0.31}, "η_in_HSE06": 0.95}, {"nucleus": "¹¹B", "count": 1, "place_Å": "2.48 -2.18 0.00", "from_the_nearest_atom_with_the_most_spin_Å": 2.47, "neighbours": "3 N at 1.43 to 1.48 Å", "spin_on_each_atom": {"HSE06": 0.009, "DD-PBE0": 0.009, "r²SCAN": 0.011, "PBEsol": 0.014}, "spin_in_its_sphere_in_HSE06": {"p": 0.001}, "isotropic_a_MHz": {"HSE06": -3.05, "DD-PBE0": -3.05, "r²SCAN": -3.17, "PBEsol": -2.33}, "core's_part_of_a_in_HSE06_MHz": -0.23, "axial_b_MHz": {"HSE06": 0.7, "DD-PBE0": 0.71, "r²SCAN": 0.6, "PBEsol": 0.46}, "principal_values_in_HSE06_MHz": [-4.02, -3.48, -1.66], "axis_of_b_in_HSE06": "-0.31 0.95 0.00", "quadrupole_coupling_eQVzz/h_MHz": {"HSE06": 3.44, "DD-PBE0": 3.46, "r²SCAN": 3.46, "PBEsol": 3.14}, "η_in_HSE06": 0.36}], "agreement_between_methods": {"about": "Each is against HSE06. The overlap is 1 − Σ|s − s′|/Σ(|s| + |s′|) over all atoms, and is 1 where their spins are the same. The counts and the mean are over the shells above that have a principal value of 5 MHz or more in HSE06, and the mean is of the changes' sizes, in the principal value whose axis lies nearest to that of HSE06's largest. DD-PBE0 has nearly HSE06's share of exact exchange in this host, so their agreement is little test.", "DD-PBE0": {"overlap_of_the_atoms'_spins": 1.0, "shells_with_the_same_sign_of_a": "5 of 5", "same_strongest_shell": true, "mean_change_in_the_largest_principal_value_percent": 0}, "r²SCAN": {"overlap_of_the_atoms'_spins": 0.98, "shells_with_the_same_sign_of_a": "3 of 5", "same_strongest_shell": true, "mean_change_in_the_largest_principal_value_percent": 15}, "PBEsol": {"overlap_of_the_atoms'_spins": 0.92, "shells_with_the_same_sign_of_a": "4 of 5", "same_strongest_shell": true, "mean_change_in_the_largest_principal_value_percent": 22}}, "host_crystal": {"space_group": "P6_3/mmc", "primitive_cell_Å": ["2.5040 0.0000 0.0000", "-1.2520 2.1685 0.0000", "0.0000 0.0000 6.6610"], "supercell_matrix": [[-2, 3, -1], [-2, 3, 1], [5, 3, -1]], "nearest_image_Å": 12.8}, "run_times": ["a rough start in PBEsol or PBEsol+U, an HSE06 relaxation, and the couplings in HSE06 and then in the three other methods, in VASP (168 atoms): 3,306 s on 16 vCPUs (Intel Xeon)."]}